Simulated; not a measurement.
{"formula": "SrZr(PO4)2", "space_group": "P-1", "property": "point defect", "of": {"defect": "Zr on Sr's site"}, "method": {"name": "DD-RSH-CAM supercell at one k-point, with the atoms held where r²SCAN left them after a search in PBEsol, and corrected for its size, with a higher spin's energy counted from its closed shell's by a second code", "program": "VASP 6.6.1, with our DFT code for the band gap and the permittivities, our DFT code for the energy of a higher spin against its closed shell, and pydefect 0.10.1 for the correction", "known_error": "This sort of defect wasn't checked systematically, but donors' levels deeper than 0.1 eV were 0.4 eV from measured ones on average, and anion vacancies' 0.2 eV. None of those checks against measurement had a state whose energy was counted from its closed shell's by a second code, as one is here."}, "notes": ["Charges from +2 to 0 were calculated, in a supercell of 96 atoms whose images lie 10.8 Å apart. There, at one mean-value k-point, away from Γ, VASP relaxed twelve defect structures with PBEsol, and then, with r²SCAN, the best at each charge that the defect held. A relaxation stops, often at its first step in the second functional, once it is predicted to gain under 4 meV more in the first or 8 meV in the second, and that gain is counted. One that runs out of steps may have up to 50 meV left. The size correction (after Kumagai and Oba) uses a static permittivity of 8.6 to 11.8 by axis.", "The remaining notes are on the crystal's structure and ground state.", "The gap in r²SCAN is typically 20 to 30% too narrow, by our tests."], "caution": "Some of these results are doubtful; see the notes after them.", "values": {"host_band_gap_eV": 8.42, "stable_charges": [2, 1, 0], "further_charges_may_be_stable": true, "transition_levels": [{"charges": "+2/+1", "above_valence_band_eV": 5.31, "below_conduction_band_eV": 3.11}, {"charges": "+1/0", "above_valence_band_eV": 6.94, "below_conduction_band_eV": 1.48}]}, "structure": {"cell": {"a": 5.143, "b": 7.753, "c": 7.911, "alpha": 92.6, "beta": 95.97, "gamma": 90.35}, "sites": [["Sr", "2i", 0.1988, 0.0241, 0.2705], ["Zr", "2i", 0.1614, 0.5268, 0.2224], ["P", "2i", 0.2847, 0.2492, 0.872], ["P", "2i", 0.2995, 0.7098, 0.6251], ["O", "2i", 0.0617, 0.6858, 0.7281], ["O", "2i", 0.0878, 0.2574, 0.7091], ["O", "2i", 0.192, 0.4175, 0.9663], ["O", "2i", 0.2387, 0.0872, 0.961], ["O", "2i", 0.2697, 0.5803, 0.4732], ["O", "2i", 0.3105, 0.8971, 0.5778], ["O", "2i", 0.4301, 0.7266, 0.1679], ["O", "2i", 0.4518, 0.3335, 0.2594]], "relaxed_in": "r²SCAN", "starting_structure": "a calculated one from the Materials Project"}, "ground_state": {"method": "r²SCAN", "program": "our DFT code", "energy_above_hull_meV_per_atom": 5, "magnetic_order": "none"}, "notes_on_the_results": {"notes": ["VASP then ran DD-RSH-CAM on three of the defect's structures and on the perfect cell, with the atoms held. Those are the states that were stable in r²SCAN or might become so, with any other spin that lay lowest in PBEsol but that neither of the two could hold, and the hybrid hasn't tested any other charge. The valence-band top is the perfect cell's highest level, moved by r²SCAN's step from its k-point to the true top, and the gap of 8.4 eV is DD-RSH-CAM's by our DFT code. DD-RSH-CAM's share of exact exchange falls from 100% at short range to 33% at long range, which is the inverse of the crystal's electronic permittivity, and is half way between at 0.3 Å. Where a band edge is made of d levels whose shell isn't full, DD-RSH-CAM's gap can be far too wide: by 1 to 3 eV in the monoxides from MnO to NiO (Liu et al., 2020, J. Phys.: Condens. Matter 32, 015502). In our tests it is 0.7 eV too wide in TiO₂, whose shell is empty, and in LiCoO₂, whose cobalt has no moment, it is 6.5 eV where HSE06 gives 4.2.", "As the Fermi level rises through the gap, the defect's charge goes from +2 to +1, then 0. (+2/+1) lies 5.31 eV above the valence-band top and 3.11 eV below the conduction-band bottom. (+1/0) lies 6.94 eV above the valence-band top and 1.48 eV below the conduction-band bottom. No negative state was found to be stable in the gap.", "At a charge of +2, it has 8 O at 2.13 to 2.68 Å, where Sr had 9 O at 2.55 to 3.05 Å (of which 1 O is now 3.59 Å away), and lies 0.3 Å off the site, and one O atom has moved 1.0 Å towards the defect's site. At a charge of +1, with one unpaired electron and 98% of the atoms' spin on one Zr, it has 8 O at 2.23 to 2.70 Å, where Sr had 9 O at 2.55 to 3.05 Å (of which 1 O is now 3.51 Å away), and 2 O atoms have moved 0.6 to 0.8 Å off their sites. At a charge of 0, with two unpaired electrons and 60% of the atoms' spin on one Zr, it has 6 O at 2.28 to 2.54 Å, where Sr had 9 O at 2.55 to 3.05 Å (of which 3 O are now 2.83 to 3.50 Å away), and lies 0.4 Å off the site.", "Where a closed shell's last filled and first empty orbitals lay close in energy and were at least partly localised, our DFT code relaxed it in r²SCAN both without spin and as a triplet. For the charge of 0, where they lay 0.87 eV apart, the triplet was then relaxed in VASP too, and there it lies 0.15 eV lower than the closed shell, and so takes its place. Our DFT code then ran DD-RSH-CAM on both spins, each held at its own structure in r²SCAN. The higher spin's energy is VASP's for the closed shell plus our DFT code's difference, and its atoms' spins are our DFT code's, by Hirshfeld's partition. In DD-RSH-CAM the triplet at 0 is 0.25 eV lower than the closed shell, and takes its place. No state with opposed spins and no net moment was sought.", "Where Zr has a partly filled d or f shell, its levels are less sure, since its structures and spins come from semilocal functionals, and a hybrid too can misplace such a shell. No run was made at a negative charge, since the search stops where PBEsol shows no level of the defect's own for more electrons, so such a state isn't ruled out.", "Each charge's spin was chosen at a k-point that splits degenerate levels, and in PBEsol unless another came close there or a triplet was run as above, so a higher one may be the true one. Only the nearest neighbours are listed, so longer bonds may be left out."]}, "run_times": {"this_property": ["Our DFT code, r²SCAN DFPT permittivity and Born charges with their ground state (24 atoms, 36 k-points, further k-points of its own for the field's response): 16 s on 16 vCPUs (AMD EPYC).", "Our DFT code, RPA@r²SCAN dielectric matrix at one q-point with its ground state (24 atoms, 2 k-points, 1,307 empty bands, 150 eV screening cutoff): 33 s on 16 vCPUs (AMD EPYC).", "Our DFT code, DD-RSH-CAM single point (24 atoms, 16 k-points): 62 s on 16 vCPUs (AMD EPYC).", "Our DFT code, DD-RSH-CAM's screened stand-in single point with band energies (24 atoms, 16 k-points, bands at 2 k-points): 82 s on 16 vCPUs (AMD EPYC).", "Our DFT code, r²SCAN single point (24 atoms, 36 k-points): 18 s on 4 vCPUs (Intel Xeon).", "Our DFT code, HSE06 single point with band energies (24 atoms, 16 k-points, bands at 2 k-points): 95 s on 16 vCPUs (AMD EPYC).", "Our DFT code, r²SCAN single point with band energies (24 atoms, 64 k-points, bands at 4 k-points): 11 s on 16 vCPUs (AMD EPYC).", "Our DFT code, r²SCAN DFPT Γ-point phonons, permittivity and Born charges with their ground state (24 atoms, 36 k-points, further k-points of its own for the field's response): 63 s on 16 vCPUs (AMD EPYC).", "pydefect, finite-size charge corrections, 11 runs: 2 to 3 s each on 4 vCPUs (AMD EPYC), summing to 29 s.", "Our DFT code, r²SCAN relaxation of a supercell's atoms, to compare its spins, 2 runs (96 atoms, 1 k-point): 3.4 min (3 steps) and 14 min (spin-polarised, 7 steps) on 4 vCPUs (Intel Xeon).", "Our DFT code, DD-RSH-CAM single point of a supercell, to compare its spins, 2 runs (96 atoms, 1 k-point): 6.2 min and 15 min (spin-polarised) on 4 vCPUs (Intel Xeon).", "Its runs, timed or not, include those on the perfect crystal, and the semilocal search for the defect's structures."]}}